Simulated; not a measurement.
{"formula": "MnTi(SO4)3", "space_group": "R3c", "property": "electronic permittivity and Born charges", "method": {"name": "HSE06 perturbation theory, with the ions held, on the structure from r²SCAN+U (U = 1.7 eV on Mn and 1.4 eV on Ti), in its magnetic order", "program": "dft", "known_error": "In our tests of HSE06 on 15 magnetic insulators, beside four in which it gave no value or didn't finish, the electronic permittivity was typically 6% from the measured one, and no crystal's mean error was much over 10%, except in two compounds of Eu, whose values were 20 and 51% too high."}, "notes": ["The indices and the reflectance, at normal incidence, hold well below the gap and above the vibrations, and the polarisability is by Clausius and Mossotti's relation. A single permittivity is a mean over directions, and the single index and the reflectance follow from the mean electronic permittivity. The principal indices are listed lowest first, and the birefringence is their spread.", "Tensors have x along a and y in the plane of a and b, and a Born tensor is that of the atom at its site's listed position, with a row for each direction of the field. An element's sites are numbered in the structure's order.", "The structure's stability wasn't tested in HSE06.", "The remaining notes are on the crystal's structure and ground state.", "In our tests on oxides of divalent Mn or Ni, the gap in r²SCAN with a U was mostly too narrow, by up to 1.8 eV.", "r²SCAN+U can choose the wrong magnetic order, or give one to a crystal that really has none."], "structure": {"cell": {"a": 8.246, "c": 23.972}, "sites": [["Mn", "6a", 0, 0, 0.0097], ["Ti", "6a", 0, 0, 0.2057], ["S", "18b", 0.054, 0.3718, 0.2761], ["O", "18b", 0.039, 0.2352, 0.9616], ["O", "18b", 0.0778, 0.229, 0.5675], ["O", "18b", 0.0808, 0.2175, 0.2531], ["O", "18b", 0.1873, 0.446, 0.3249]], "relaxed_in": "r²SCAN+U (U = 1.7 eV on Mn and 1.4 eV on Ti)", "starting_structure": "a guess, made by putting other elements into another crystal's structure, and relaxing or resizing it with learned potentials"}, "values": {"electronic_permittivity": 2.94, "refractive_index": 1.71, "principal_refractive_indices": [1.704, 1.704, 1.736], "birefringence": 0.032, "reflectance_below_the_gap": 0.069, "electronic_polarisability_Å3_per_formula_unit": 22.1, "electronic_permittivity_tensor": [[2.9, 0, 0], [0, 2.9, 0], [0, 0, 3.01]], "born_charges_e": [{"site": "Mn", "mean": 2.64, "tensor": [[2.58, 0.04, 0], [-0.04, 2.58, 0], [0, 0, 2.76]]}, {"site": "Ti", "mean": 6.29, "tensor": [[6.07, -0.73, 0], [0.73, 6.07, 0], [0, 0, 6.73]]}, {"site": "S", "mean": 4.56, "tensor": [[3.83, 0.23, -0.19], [-0.19, 5.16, 1.59], [-0.4, 1.14, 4.69]]}, {"site": "O1", "mean": -1.55, "tensor": [[-1.72, 0.6, -0.28], [0.67, -1.66, 0.6], [-0.38, 0.64, -1.28]]}, {"site": "O2", "mean": -1.48, "tensor": [[-1.53, 0.4, 0.45], [0.36, -1.2, -0.31], [0.35, -0.37, -1.71]]}, {"site": "O3", "mean": -2.35, "tensor": [[-1.31, 0.91, 0.62], [1.06, -3.63, -1.78], [0.81, -1.91, -2.1]]}, {"site": "O4", "mean": -2.16, "tensor": [[-1.27, -0.59, -0.67], [-0.78, -2.44, -1.76], [-0.87, -1.58, -2.77]]}]}, "ground_state": {"method": "r²SCAN+U", "program": "dft", "energy_above_hull_meV_per_atom": 0, "magnetic_order": "antiferromagnetic"}, "run_times": {"this_property": ["HSE06 single point (34 atoms, 16 k-points, spin-polarised): 74 s on 16 vCPUs (AMD EPYC).", "HSE06 DFPT permittivity and Born charges with their ground state (34 atoms, 16 k-points, further k-points of its own for the field's response, spin-polarised): 6.7 min on 32 vCPUs (AMD EPYC).", "Together these used 3.9 vCPU-hours."]}}